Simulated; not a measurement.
{"formula": "WMo3Se2S6", "space_group": "P-6m2", "property": "refractive index and optical absorption", "method": {"name": "r²SCAN+rVV10 by independent particles, moved to HSE06's gap, without excitons, local fields, phonons or spin–orbit coupling", "program": "dft", "known_error": "In our tests on 54 crystals with direct gaps over 1.2 eV, it missed the refractive index measured below the gap by 3% on average, while Abbe numbers were about a quarter too high, and absorption near the edge was often only half the measured."}, "notes": ["Local fields would lower the index and the absorption most for light polarised perpendicular to its layers. In our tests on four layered semiconductors, that index less the one within the layers was 0.2 to 0.6 too high, so a large birefringence may be half the real one, and a small one many times too small or of the wrong sign. If p, d or f levels of W form a band edge, spin–orbit coupling mixes them, which can brighten a weak or forbidden transition, though not one that parity forbids, and can shrink the spread between polarisations.", "The onsets share the error of HSE06's gap. In our tests on 150 semiconductors to which it gave 1 to 4 eV, HSE06 missed the measured gap by 0.3 eV on average, and was up to about 1 eV too narrow in ionic ones.", "The remaining notes are on the crystal's structure and ground state.", "With spin–orbit coupling a gap in r²SCAN+rVV10 is usually too narrow, so it needn't be nearer the real one than the gap without."], "caution": "Some of these results are doubtful; see the notes after them.", "structure": {"cell": {"a": 3.205, "c": 25.216}, "sites": [["W", "1a", 0, 0, 0], ["Mo", "1b", 0, 0, 0.5], ["Mo", "2h", "1/3", "2/3", 0.2545], ["Se", "2h", "1/3", "2/3", 0.0674], ["S", "2g", 0, 0, 0.1932], ["S", "2g", 0, 0, 0.3158], ["S", "2h", "1/3", "2/3", 0.4387]], "relaxed_in": "r²SCAN+rVV10", "starting_structure": "a calculated one from the Alexandria database"}, "values": {"refractive_index_at_long_wavelengths": 3.51, "electronic_permittivity": 12.3, "refractive_index_at_589_nm": 4.26, "refractive_index_at_589_nm_by_polarisation": {"across c": 4.69, "along c": 3.26}, "birefringence_at_long_wavelengths": 0.78, "birefringence_at_589_nm": 1.434, "abbe_number": null, "onset_of_direct_absorption_at_1_per_μm_eV": 1.9, "onset_above_band_gap_eV": 0.84, "onset_of_direct_absorption_at_10_per_μm_eV": 2.02, "direct_absorption_at_589_nm_per_μm": 11, "efficiency_of_an_ideal_solar_cell_0.5_μm_thick_by_direct_absorption_percent": 12.6}, "ground_state": {"method": "r²SCAN+rVV10", "program": "dft", "energy_above_hull_meV_per_atom": 26, "magnetic_order": "none"}, "notes_on_the_results": {"notes": ["Every transition is moved up by 0.26 eV, which makes the least direct gap 1.06 eV, as in HSE06. That is also its band gap.", "The transition across r²SCAN+rVV10's least direct gap, at K, is weak: its Kane energy 2|p|²/m is 0.01 eV, as a mean over polarisations (0.02 across c and 0.00 along c). That is summed over the 3 transitions within about 0.03 eV of the lowest. The first transition at that point whose mean Kane energy is 1 eV or more lies 0.88 eV higher.", "Direct absorption that is under 1 per μm, but can still matter in a thick piece, begins at the least direct gap of 1.06 eV.", "Some polarisation reaches 1 per μm at 1.89 eV, and at 2.29 eV all of them do, a spread of 0.40 eV. By axis, it is first reached at 1.89 eV across c and 2.29 eV along c.", "Up to 8 eV, the mean ε₂, smoothed by 0.1 eV, has peaks of 20 at 3.2 eV and 13 at 6.1 eV.", "Light of 589 nm lies above the direct gap, so the index there is the real part of a complex one, which we haven't tested and which can change fast with the wavelength. The mean index rises by 0.3233 from 656 to 486 nm, for an Abbe number of 10.1, which doesn't count, since the crystal absorbs at or near those wavelengths.", "Sunlight (AM1.5G) offers 45.3 mA/cm² above the band gap of 1.06 eV, of which a film 500 nm thick on a mirror, with no reflection at its front, absorbs 18.5. With only the radiative loss of a perfect absorber with that gap, a film's efficiency would be 12.6%.", "Spin–orbit coupling, which is left out, narrows the least direct gap by 0.29 eV, and may move the onsets by as much.", "The remaining notes are on the crystal's structure and ground state.", "The crystal's relaxation began in space group P3m1 with 12 atoms in the primitive cell, and ended within 0.03 Å of the higher symmetry of space group P-6m2.", "Another structure of this formula, one from the Materials Project in space group P3m1, lies 16 meV per atom below the crystal.", "At its size, the gap in r²SCAN+rVV10 is typically 20 to 40% too narrow, by our tests, and can be under half the real one."]}, "run_times": {"this_property": ["HSE06 single point with band energies (12 atoms, 162 k-points, bands at 1 k-point): 45 s on 16 vCPUs (AMD EPYC).", "HSE06 single point (12 atoms, 162 k-points): 58 s on 16 vCPUs (Intel Xeon).", "r²SCAN+rVV10 single point with independent-particle optics (12 atoms, 242 k-points, 127 bands, k·p interpolation between the k-points): 87 s on 4 vCPUs (AMD EPYC).", "r²SCAN+rVV10 single point with independent-particle optics (12 atoms, 242 k-points, 1 k-point for the optics, 37 empty bands): 50 s on 4 vCPUs (AMD EPYC).", "Together these used 37 vCPU-minutes."]}}